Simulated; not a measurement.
{"formula": "Mg4PdBi", "space_group": "C2/c", "property": "Bader charges", "method": {"name": "r²SCAN, with Bader's analysis of the density", "program": "our DFT code", "known_error": "In our tests on over 100 crystals, our DFT code's and VASP's mean charges of an element differed by 0.01 e in the median, and by about 0.3 e at most, in perchlorates, where our DFT code's match a calculation with all the electrons."}, "notes": ["A Bader charge is not an oxidation state: in a salt it's usually smaller, and in an alloy it also counts how the atoms share the space.", "Our own script averages the atoms' charges, and gives any maximum of the density on a bond between two like atoms of a non-metal or metalloid to those atoms.", "Electrons between the atoms, as in an electride, count as an atom's unless the density has a maximum there.", "The values leave out spin–orbit coupling."], "structure": {"cell": {"a": 8.089, "b": 12.712, "c": 5.605, "beta": 107.38}, "sites": [["Mg", "8f", 0.1046, 0.1666, 0.0477], ["Mg", "8f", 0.2227, 0.4251, 0.376], ["Pd", "4e", 0, 0.0022, 0.25], ["Bi", "4e", 0, 0.6344, 0.25]], "relaxed_in": "r²SCAN", "starting_structure": "a calculated one from the Alexandria database"}, "values": {"mean_charges_e": {"Mg": 1.4, "Pd": -3.11, "Bi": -2.47}, "mean_basin_volumes_Å3": {"Mg": 9.6, "Pd": 42.0, "Bi": 57.3}}, "ground_state": {"method": "r²SCAN", "program": "our DFT code", "energy_above_hull_meV_per_atom": 68, "magnetic_order": "none"}, "run_times": {"this_property": ["Our DFT code, r²SCAN single point with Bader charges (12 atoms, 360 k-points): 11 s on 16 vCPUs (AMD EPYC)."]}}